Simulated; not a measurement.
{"formula": "NbN", "space_group": "Fm-3m", "property": "lattice thermal conductivity", "of": {"temperature_K": 300}, "method": {"name": "harmonic phonons by finite displacements in r²SCAN", "program": "Our DFT code for the forces and phonopy 4.13 for the interpolation, with our own scripts for the force constants and sums", "known_error": "In our tests of r²SCAN, 11 of 136 crystals with a measured structure had an imaginary mode, and in 7 crystals whose lowest mode was at 20i to 73i cm⁻¹, VASP's lay within 9 cm⁻¹ of it."}, "notes": ["The electrons are smeared by 0.15 eV, which weakens any anomaly that comes from the Fermi surface.", "In a metal an imaginary mode can depend on the functional: in our test on a compound without moments, one of about 70i cm⁻¹ in r²SCAN was a real 75 in PBEsol.", "The k-points can move a metal's low modes far: in our tests a denser mesh raised one by half in one metal, and made a large imaginary one real in another.", "The remaining notes are on the crystal's structure and ground state.", "A real form can lie above another if it is made at high pressure or temperature. DFT can also misrank two forms, as r²SCAN puts rutile above anatase, and hcp Co above bcc."], "caution": "The crystal's structure or ground state is in some doubt; see the notes after the results.", "structure": {"cell": {"a": 4.411}, "sites": [["Nb", "4a", 0, 0, 0], ["N", "4b", 0.5, 0.5, 0.5]], "relaxed_in": "r²SCAN", "starting_structure": "a measured one from the Crystallography Open Database"}, "values": {"conductivity_W_per_m_K": null}, "ground_state": {"method": "r²SCAN", "program": "our DFT code", "energy_above_hull_meV_per_atom": 231, "magnetic_order": "none"}, "notes_on_the_results": {"notes": ["No conductivity was calculated, since the Boltzmann equation needs every phonon to be real.", "There are imaginary modes at 3 of the 8 wavevectors that were calculated. The lowest calculated mode is 329i cm⁻¹ at X. It has 72% of its kinetic energy on Nb and 28% on N, and moves the atoms mostly along the wavevector. N moves furthest. So the crystal, as calculated, would distort at 0 K.", "The remaining notes are on the crystal's structure and ground state.", "The crystal lies 231 meV per atom above another structure of this formula, one built by analogy with a form of TaN, in space group P-62m.", "Another structure of this formula, one from the Materials Project in space group P-6m2, lies 225 meV per atom below the crystal."]}, "run_times": {"this_property": ["Our DFT code, r²SCAN single point (2 atoms, 24×24×24 k-mesh): 6 s on 4 vCPUs (Intel Xeon).", "Our DFT code, r²SCAN single point, 11 runs: from 32 s (2 atoms, 24×24×24 k-mesh) to 86 s (8 atoms, 3,456 k-points) on 16 vCPUs (AMD EPYC), summing to 11 min.", "phonopy, phonon spectrum and thermal properties from given force constants (2 atoms): 2 s on 4 vCPUs (AMD EPYC).", "phonopy, phonon density of states from given force constants (2 atoms): 2 s on 4 vCPUs (AMD EPYC).", "Together these used 3.0 vCPU-hours."]}}